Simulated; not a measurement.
{"formula": "TiNbPdAu", "space_group": "P4mm", "property": "relaxed structure and formation energy", "method": {"name": "r²SCAN", "program": "our DFT code", "known_error": "On alloys and other crystals with few anions or none in our tests, it missed measured formation enthalpies by 0.05 eV per atom and volumes by 1.5% on average. Its competing phases and elements may have used any of our builds. Put on one zero, their energies agreed within 0.13 meV per atom in nine of ten, but about one magnetic run in fifty ended in another state."}, "notes": ["A learned potential took the relaxation's first steps, and DFT finished it. No distortion of lower symmetry was looked for, except any that an order of spins or orbitals brings, so the crystal may be unstable against one.", "The values with spin–orbit coupling rest on a further run, with no atom moved. All the others leave it out. In our tests on six compounds, our DFT code and VASP differed by 0.01 eV per atom on average in the coupling's effect on the formation energy.", "The hull is built from a list of measured and predicted phases of these elements, in the same method. Most of those were relaxed by a learned potential and then loosely by DFT, which in a few left the potential's cell as it was.", "In our tests the cohesive energies of 22 transition metals missed by 0.4 eV per atom on average, and a compound carries its elements' errors in proportion.", "The states at the Fermi level are averaged over about 0.1 eV.", "Our list of phases has no other structure of this formula, so none was compared."], "values": {"formation_energy_eV_per_atom": -0.403, "energy_above_hull_meV_per_atom": 71, "cohesive_energy_eV_per_atom": 5.06, "band_gap_eV": 0.0, "states_at_fermi_level_per_eV_per_atom": 0.47, "unenhanced_sommerfeld_coefficient_mJ_per_K2_per_mol_of_atoms": 1.1, "density_g_per_cm3": 11.09, "volume_Å3_per_atom": 16.62, "magnetic_order": "none", "formation_energy_with_spin_orbit_eV_per_atom": -0.419, "band_gap_with_spin_orbit_eV": 0.0, "states_at_fermi_level_with_spin_orbit_per_eV_per_atom": 0.47, "dimensions_of_bonding": 3, "is_polar": true, "nearest_neighbours_Å": {"Nb–Pd": 2.71, "Ti–Au": 2.71}, "neighbours": {"Ti": "4 Au at 2.71 Å, 4 Nb at 2.89 Å, 2 Pd at 3.01 and 3.08 Å and 4 Ti at 3.30 Å", "Nb": "4 Pd at 2.71 Å, 4 Ti at 2.89 Å, 2 Au at 3.02 and 3.08 Å and 4 Nb at 3.30 Å", "Pd": "4 Nb at 2.71 Å, 4 Au at 2.85 Å and 2 Ti at 3.01 and 3.08 Å", "Au": "4 Ti at 2.71 Å, 4 Pd at 2.85 Å and 2 Nb at 3.02 and 3.08 Å"}, "shortest_distances_of_other_pairs_Å": {"Pd–Pd": 3.3, "Au–Au": 3.3}, "lowest_mixture_of_other_formulas": [{"formula": "TiPdAu", "space_group": "I4mm", "share_of_atoms": 0.709, "formation_energy_eV_per_atom": -0.63, "structure_is_from": "Alexandria"}, {"formula": "Nb15Pd", "space_group": "Pm-3m", "share_of_atoms": 0.218, "formation_energy_eV_per_atom": -0.062, "structure_is_from": "our own calculations"}, {"formula": "Nb7Au", "space_group": "P4/mmm", "share_of_atoms": 0.036, "formation_energy_eV_per_atom": -0.079, "structure_is_by_analogy": true}, {"formula": "Ti3Nb3Au2", "space_group": "R32", "share_of_atoms": 0.036, "formation_energy_eV_per_atom": -0.301, "structure_is_by_analogy": true}], "energy_above_that_mixture_meV_per_atom": 71}, "structure": {"cell": {"a": 3.302, "c": 6.098}, "sites": [["Ti", "1a", 0, 0, 0], ["Nb", "1b", 0.5, 0.5, 0.2788], ["Pd", "1a", 0, 0, 0.5056], ["Au", "1b", 0.5, 0.5, 0.7734]], "relaxed_in": "r²SCAN", "before_relaxation": {"source": "a calculated one from the Alexandria database", "space_group": "P4mm", "cell": {"a": 3.322, "c": 6.14}, "sites": [["Ti", "1a", 0, 0, 0], ["Nb", "1b", 0.5, 0.5, 0.2739], ["Pd", "1a", 0, 0, 0.5028], ["Au", "1b", 0.5, 0.5, 0.7718]]}}, "notes_on_the_results": {"notes": ["The formation energy is relative to ω-Ti (lower in r²SCAN than its usual form), bcc Nb, fcc Pd (ferromagnetic in r²SCAN, unlike the real metal; the moments lower that metal by about 10 meV per Pd atom) and fcc Au.", "No lower state came from starting with parallel or opposed spins."]}, "run_times": {"relaxation_and_ground_state": ["The learned potential PET-MAD, first guess at the structure, which DFT may not use (4 atoms): 9 s on 4 vCPUs (AMD EPYC).", "Our DFT code, r²SCAN single point, 10 runs: from 8 s (4 atoms, 486 k-points, light settings) to 42 s (8 atoms, 256 k-points, spin-polarised, light settings) on 4 vCPUs (Intel Xeon), summing to 3.1 min.", "Our DFT code, r²SCAN relaxation (4 atoms, 512 k-points, 6 steps): 16 s on 4 vCPUs (Intel Xeon).", "Our DFT code, r²SCAN relaxation (4 atoms, 3,150 k-points, 5 steps): 8 s on 16 vCPUs (AMD EPYC).", "Our DFT code, r²SCAN single point with band energies (4 atoms, 648 k-points, bands at 288 k-points): 22 s on 4 vCPUs (Intel Xeon).", "Our DFT code, r²SCAN single point with density of states (4 atoms, 2,250 k-points): 27 s on 4 vCPUs (Intel Xeon).", "Our DFT code, r²SCAN+SOC single point with density of states (4 atoms, 2,250 k-points): 28 s on 16 vCPUs (Intel Xeon).", "Together these used 27 vCPU-minutes."]}}